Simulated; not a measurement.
{"formula": "ZnO", "space_group": "P6_3mc", "property": "point defect", "of": {"defect": "V on Zn's site", "site": ["Zn", "2b", "1/3", "2/3", 0.8333]}, "method": {"name": "HSE06 supercell at one k-point, with the atoms held where r²SCAN left them after a search in PBEsol, and corrected for its size", "program": "VASP 6.6.1, with our DFT code for the band gap and the permittivities, and pydefect 0.10.1 for the correction", "known_error": "Twelve levels of V to Ni in five semiconductors, none an oxide or halide, lay 0.2 eV too near the valence band on average and up to 0.75."}, "notes": ["VASP then ran HSE06 on five of the defect's structures and on the perfect cell, with the atoms held. Those are the states that were stable in r²SCAN or might become so, with any other spin that lay lowest in PBEsol but that neither of the two could hold, and the hybrid hasn't tested any other charge. The valence-band top is the perfect cell's highest level, moved by r²SCAN's step from its k-point to the true top, and the gap of 2.4 eV is HSE06's by our DFT code.", "Only the nearest neighbours are listed, so longer bonds may be left out.", "The remaining notes are on the crystal's structure and ground state.", "A crystal with this formula and space group has been made, but this one began from another, predicted structure, and needn't have the same arrangement of atoms.", "The gap of an oxide of Zn, Cd, In or tetravalent Sn in r²SCAN is often half the real one."], "caution": "Some of these results are doubtful; see the notes after them.", "structure": {"cell": {"a": 3.224, "c": 15.732}, "sites": [["Zn", "2a", 0, 0, 0], ["Zn", "2b", "1/3", "2/3", 0.1665], ["Zn", "2b", "1/3", "2/3", 0.8333], ["O", "2a", 0, 0, 0.1252], ["O", "2b", "1/3", "2/3", 0.292], ["O", "2b", "1/3", "2/3", 0.9588]], "relaxed_in": "r²SCAN", "starting_structure": "a calculated one from the Open Quantum Materials Database"}, "values": {"host_band_gap_eV": 2.44, "stable_charges": [3, 2, 1, 0], "further_charges_may_be_stable": true, "transition_levels": [{"charges": "+3/+2", "above_valence_band_eV": 0.47, "below_conduction_band_eV": 1.97}, {"charges": "+2/+1", "above_valence_band_eV": 1.22, "below_conduction_band_eV": 1.22}, {"charges": "+1/0", "above_valence_band_eV": null, "below_conduction_band_eV": null}]}, "ground_state": {"method": "r²SCAN", "program": "our DFT code", "energy_above_hull_meV_per_atom": 6, "magnetic_order": "none"}, "notes_on_the_results": {"notes": ["Charges from +3 to −3 were calculated, in a supercell of 108 atoms whose images lie 9.7 Å apart. There, at one mean-value k-point, away from Γ, VASP relaxed 39 defect structures with PBEsol, and then, with r²SCAN, the best at each charge that the defect held. A relaxation stops, often at its first step in the second functional, once it is predicted to gain under 4 meV more in the first or 8 meV in the second, and that gain is counted. One that runs out of steps may have up to 50 meV left. The size correction (after Kumagai and Oba) uses a static permittivity of 9.1 to 9.4 by axis. Of two sites it is on the one that is lowest at a charge of +3, by 0.04 eV in PBEsol. Its other charges were started only there, and on another site its levels may differ.", "As the Fermi level rises through the gap, the defect's charge goes from +3 to +2, then +1, then 0. (+3/+2) lies 0.47 eV above the valence-band top and 1.97 eV below the conduction-band bottom. (+2/+1) lies 1.22 eV above the valence-band top and 1.22 eV below the conduction-band bottom. (+1/0) isn't settled: at a charge of 0, a further electron may well be held like the one before it, but this method can't show by how much. It isn't known whether the defect can turn negative.", "Counting from the valence-band top, the study from r²SCAN's energies, in the same gap, has (+3/+2) at 0.96 eV; (+2/+1) at 1.58 eV; (+1/0) not settled.", "At a charge of +3, it has 4 O at 1.74 Å, where Zn had 4 O at 1.97 Å. At a charge of +2, with one unpaired electron and 95% of the atoms' spin on one V, it has 4 O at 1.82 Å, where Zn had 4 O at 1.97 Å. At a charge of +1, with two unpaired electrons and 98% of the atoms' spin on one V, it has 4 O at 1.92 Å, where Zn had 4 O at 1.97 Å.", "In HSE06 some of the charge is in a band at a charge of −1, so that state is left out.", "At a charge of +3, HSE06 leaves a force of 0.7 eV/Å, net of any in the perfect cell, on an atom, so that state might gain up to some tenths of an eV by relaxing.", "At a charge of +1 and −1 at least one starting structure didn't settle, or rearranged the whole cell, and is left out. It didn't settle on every site, so a lower one may have been missed. Where V has a partly filled d or f shell, its levels are less sure, since its structures and spins come from semilocal functionals, and a hybrid too can misplace such a shell.", "These further numbers aren't settled. By HSE06's own states, at +3, +2, +1, 0 and −1, (+1/0) lies 0.67 eV inside the conduction band. The energy of so spread an electron depends on the cell. At its one k-point, the perfect crystal's lowest empty level lies 1.04 eV above the conduction-band bottom, and the electron gains up to 0.10 eV by exchange with itself.", "HSE06 often makes so wide a gap too narrow, by a few tenths of an eV or, in the widest, by over 2 eV, so levels may lie further from one edge or both than is given, and one just inside the true gap may be missed.", "The remaining notes are on the crystal's structure and ground state.", "The crystal lies 6 meV per atom above another structure of this formula, a measured one (COD 2300450) in space group P6_3mc too but with its atoms arranged differently."]}, "run_times": {"this_property": ["Our DFT code, r²SCAN single point (12 atoms, 98 k-points): 8 s on 4 vCPUs (AMD EPYC).", "Our DFT code, HSE06 single point (12 atoms, 162 k-points): 40 s on 16 vCPUs (AMD EPYC).", "Our DFT code, r²SCAN single point with band energies (12 atoms, 162 k-points, bands at 4 k-points): 9 s on 4 vCPUs (AMD EPYC).", "Our DFT code, r²SCAN DFPT Γ-point phonons, permittivity and Born charges with their ground state (12 atoms, 200 k-points, 675-point k-mesh for the density and further k-points of its own for the field's response): 90 s on 16 vCPUs (AMD EPYC).", "pydefect, finite-size charge corrections, 40 runs: 2 to 4 s each on 4 vCPUs, summing to 1.8 min.", "Its runs, timed or not, include those on the perfect crystal, and the semilocal search for the defect's structures."]}}